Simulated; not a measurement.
{"material": "amorphous SiO₂/largely crystalline HfO₂ with an oxide layer of 75% Mg and 25% Li", "family": "dipole layers between amorphous silica and largely crystalline hafnia", "design": {"dopant": "Mg", "codopant": "Li", "share": 25}, "added_cations_1e14_per_cm2": {"Li": 1.81, "Mg": 5.44}, "method": "Learned potentials made this structure. NEP89 quenched the two films, and PET-MAD relaxed them, and then, with every mass set to 25 u, melted the middle of the stack at 5000 K, held it at 3200 K for 4.5 ps, cooled it to 1400 K in 9 ps and then to 100 K, and relaxed it. r²SCAN at 500 eV (PAW, Γ point, dipole correction) then relaxed it for up to 12 steps, towards 0.12 eV/Å. Atoms tagged 0 stayed where the potentials put them, and those tagged 2 moved as one body. The undoped stacks' and crystalline oxides' values were calculated beforehand in the DFT code, with the same PAW files. A threshold shift is the vacuum step of a blank, which is the same stack with a layer of HfO₂, less this stack's.", "check_against_measurements": "This method missed its check: for six elements, differences between mean shifts were 0.32 V off, where 0.25 was allowed and predicting no change gives 0.44. That supports a large change's direction, and not its size. The other quantities are unchecked. No measured shift was compared for Li.", "limits": "There is no silicon channel, gate metal or fixed charge, and the layer was put at the interface by hand. The potentials have no explicit long-range electrostatics. PET-MAD's energies favour large dipoles more than r²SCAN's do, so it probably exaggerates differences between layers. The slab's free faces can set its gap. The melt's height is fixed by an assumed volume for each oxide, which the added thickness mostly repeats.", "note": "This is one small glass. Its step scatters from glass to glass by 0.6 to 1.2 V, depending on the layer, so only the mean of many is a prediction. A state's shares are as the DFT code divides it among the atoms, and another division would give other shares.", "zero_of_the_shifts": "The blank only adds HfO₂ to HfO₂, which should shift nothing, yet its vacuum step lies 0.26 ± 0.05 V from that of the stack with no layer, for an unknown cause. So the zero of these shifts is unsure by about that much, and those from the blank were mostly more negative than the measured ones.", "threshold_shift_of_all_cells_V": {"mean": -0.521, "standard_error": 0.086, "cells": 126, "mean_from_the_stack_with_no_layer": -0.262}, "r2SCAN": {"vacuum_step_hafnia_less_silica_eV": -3.296, "slab_gap_eV": 2.061, "highest_filled_state_shares": {"O": 0.95, "Si": 0.04, "Hf": 0.0, "Mg": 0.01, "Li": 0.0}, "lowest_empty_state_shares": {"O": 0.39, "Si": 0.0, "Hf": 0.61, "Mg": 0.0, "Li": 0.0}, "threshold_shift_V": 1.752, "largest_force_left_eV_per_angstrom": 0.109, "dopants": {"Li": {"effective_coordination_number": 3.72, "oxygen_bond_angstrom": 1.986, "share_of_its_oxygens_on_Si": 1.0, "share_of_its_oxygens_on_Hf": 0.0}, "Mg": {"effective_coordination_number": 3.79, "oxygen_bond_angstrom": 1.998, "share_of_its_oxygens_on_Si": 0.9, "share_of_its_oxygens_on_Hf": 0.29}}, "Si_O_Si_bridges": 38, "oxygens_on_one_Si": 20, "O_O_bonds": 0}, "structure_from_the_learned_potentials": {"cell_angstrom": [10.5, 10.5, 28.0], "elements": "O Si Si Si O O O Si O O O O O O O Si O O Si Si O O Si O O Si O O Si O Si O Si O Si O O O Si O O O O O Si Si O O O Si O O O O Si O O Si O O O O O Si O Si O Si Si Si O O O O O Hf O Hf O O Hf Hf Hf Hf Hf O O O Hf O O O O Hf O Hf O O O O O O O O O O O O O Hf O Hf Hf O Hf Hf O O O O Hf Hf O O O Hf O O Hf O Hf Hf Hf O O O Hf O O O O Hf O O Mg O O O O Mg O Li Mg Mg Li O Mg Mg O", "tags": "111010100110101011000100100011101000011111101111011010101000010100111010111121111111212121222221221212221222122122211111211122211122221122122121111111111111111", "positions_angstrom": [[8.231, 7.238, 12.956], [6.84, 8.902, 10.53], [1.578, 7.27, 11.906], [6.634, 8.382, 7.493], [6.328, 1.56, 13.103], [3.826, 2.789, 8.808], [8.402, 8.988, 11.072], [9.465, 2.589, 8.26], [0.504, 2.255, 7.797], [7.193, 10.17, 16.654], [1.492, 7.444, 10.273], [0.215, 10.23, 7.754], [6.109, 7.543, 10.989], [9.564, 5.928, 6.073], [6.101, 10.252, 11.157], [0.152, 10.073, 6.119], [9.215, 5.458, 14.863], [4.74, 5.985, 15.156], [8.408, 1.641, 5.824], [4.251, 2.934, 7.268], [5.741, 6.997, 7.495], [2.449, 3.286, 10.997], [5.97, 5.375, 7.416], [7.142, 5.053, 6.352], [5.807, 8.202, 16.88], [5.689, 0.572, 6.086], [8.088, 7.968, 6.949], [10.138, 7.206, 8.384], [9.0, 3.206, 11.349], [2.988, 7.56, 12.567], [9.213, 7.793, 11.859], [8.391, 1.663, 7.459], [3.998, 3.356, 10.322], [6.766, 9.087, 8.935], [2.854, 0.858, 6.132], [1.548, 0.157, 5.459], [4.211, 0.313, 5.416], [1.327, 0.803, 9.957], [0.243, 6.562, 9.684], [5.866, 5.744, 12.905], [4.586, 4.727, 10.769], [1.358, 6.486, 15.261], [1.425, 5.621, 12.137], [4.683, 4.481, 6.969], [0.318, 5.244, 15.174], [4.415, 10.082, 14.453], [7.938, 7.82, 15.617], [9.078, 2.473, 9.891], [3.076, 2.492, 6.206], [5.261, 4.803, 14.069], [0.816, 5.017, 9.665], [6.43, 4.784, 8.851], [9.521, 6.615, 10.749], [9.149, 4.119, 7.864], [6.76, 8.888, 15.728], [2.651, 0.53, 7.742], [8.725, 2.427, 12.855], [9.586, 7.378, 6.85], [9.504, 0.503, 5.425], [8.792, 3.213, 5.425], [6.974, 1.133, 5.235], [4.502, 1.911, 11.093], [6.045, 9.573, 6.58], [5.367, 0.862, 12.028], [5.433, 1.809, 7.122], [8.686, 4.574, 6.37], [0.056, 3.485, 11.726], [7.426, 2.402, 13.919], [1.226, 4.386, 11.115], [1.196, 0.878, 8.376], [7.968, 4.415, 11.508], [10.424, 8.464, 5.953], [8.542, 5.078, 18.519], [1.362, 1.483, 15.17], [1.376, 2.553, 18.996], [8.586, 6.266, 16.717], [10.128, 1.231, 20.95], [3.103, 3.953, 18.648], [4.929, 5.037, 18.761], [0.037, 5.1, 16.838], [4.686, 1.378, 17.382], [10.19, 3.906, 18.625], [9.892, 9.022, 18.648], [6.653, 9.119, 18.635], [6.628, 5.01, 22.338], [1.34, 5.196, 18.998], [4.879, 8.962, 22.703], [3.105, 2.674, 16.961], [4.879, 7.594, 21.232], [6.696, 5.468, 16.992], [3.123, 3.759, 20.752], [6.627, 6.478, 20.944], [10.131, 3.759, 20.755], [10.127, 5.008, 22.341], [3.125, 1.23, 20.947], [8.378, 1.31, 17.351], [4.874, 3.712, 22.703], [1.38, 8.958, 22.704], [3.148, 7.725, 17.192], [10.126, 6.478, 20.948], [6.555, 2.392, 17.308], [1.379, 3.712, 22.715], [1.376, 0.901, 22.765], [8.377, 0.905, 22.764], [4.663, 0.827, 15.464], [8.374, 6.156, 22.762], [6.634, 3.757, 20.755], [4.878, 0.903, 22.757], [4.708, 2.576, 19.103], [4.878, 2.344, 21.231], [6.635, 9.007, 20.749], [1.292, 1.37, 17.11], [1.377, 7.593, 21.23], [1.376, 6.155, 22.762], [8.378, 7.595, 21.23], [1.46, 6.6, 17.494], [8.268, 10.388, 18.88], [1.391, 8.157, 19.042], [8.433, 2.596, 19.069], [4.953, 7.774, 19.13], [10.127, 10.255, 22.335], [3.345, 9.048, 18.667], [5.056, 10.354, 18.662], [4.104, 3.736, 13.943], [3.129, 6.479, 20.948], [6.63, 10.258, 22.334], [10.13, 9.008, 20.748], [2.785, 0.189, 17.724], [6.721, 4.014, 18.579], [10.114, 7.566, 17.274], [1.377, 2.346, 21.239], [8.379, 2.348, 21.237], [3.126, 10.255, 22.334], [8.382, 3.713, 22.714], [10.022, 2.567, 17.031], [0.884, 3.915, 14.536], [3.126, 5.007, 22.339], [6.631, 1.229, 20.944], [6.77, 3.881, 14.296], [4.879, 6.155, 22.765], [8.381, 8.962, 22.705], [4.811, 6.363, 17.194], [3.127, 9.007, 20.747], [3.031, 5.267, 17.111], [10.174, 2.341, 14.589], [8.239, 7.816, 19.014], [3.322, 9.083, 14.909], [0.247, 8.094, 12.444], [10.294, 0.026, 17.378], [2.549, 1.2, 11.26], [4.128, 0.206, 12.902], [6.407, 7.612, 12.921], [2.667, 3.046, 14.964], [3.056, 7.256, 14.514], [4.396, 6.584, 11.591], [8.271, 1.806, 15.177], [7.894, 5.398, 13.271], [6.461, 5.431, 10.616], [5.931, 9.266, 14.372]]}, "structure_after_r2SCAN": {"cell_angstrom": [10.5, 10.5, 28.0], "elements": "O Si Si Si O O O Si O O O O O O O Si O O Si Si O O Si O O Si O O Si O Si O Si O Si O O O Si O O O O O Si Si O O O Si O O O O Si O O Si O O O O O Si O Si O Si Si Si O O O O O Hf O Hf O O Hf Hf Hf Hf Hf O O O Hf O O O O Hf O Hf O O O O O O O O O O O O O Hf O Hf Hf O Hf Hf O O O O Hf Hf O O O Hf O O Hf O Hf Hf Hf O O O Hf O O O O Hf O O Mg O O O O Mg O Li Mg Mg Li O Mg Mg O", "tags": "111010100110101011000100100011101000011111101111011010101000010100111010111121111111212121222221221212221222122122211111211122211122221122122121111111111111111", "positions_angstrom": [[8.224, 7.141, 12.926], [6.845, 8.831, 10.514], [1.556, 7.158, 11.874], [6.634, 8.382, 7.493], [6.229, 1.405, 13.116], [3.826, 2.789, 8.808], [8.404, 8.91, 11.059], [9.465, 2.589, 8.26], [0.504, 2.255, 7.797], [7.068, 9.886, 16.547], [1.498, 7.322, 10.248], [0.215, 10.23, 7.754], [6.123, 7.462, 10.965], [9.564, 5.928, 6.073], [6.076, 10.143, 11.172], [0.152, 10.073, 6.119], [9.091, 5.242, 14.782], [4.565, 5.79, 15.114], [8.408, 1.641, 5.824], [4.251, 2.934, 7.268], [5.741, 6.997, 7.495], [2.425, 3.215, 10.995], [5.97, 5.375, 7.416], [7.142, 5.053, 6.352], [5.575, 7.992, 16.795], [5.689, 0.572, 6.086], [8.088, 7.968, 6.949], [10.138, 7.206, 8.384], [8.952, 3.14, 11.322], [2.964, 7.436, 12.546], [9.206, 7.695, 11.826], [8.391, 1.663, 7.459], [3.979, 3.31, 10.327], [6.766, 9.087, 8.935], [2.854, 0.858, 6.132], [1.548, 0.157, 5.459], [4.211, 0.313, 5.416], [1.294, 0.774, 9.958], [0.23, 6.476, 9.644], [5.808, 5.661, 12.92], [4.565, 4.674, 10.799], [1.204, 6.276, 15.213], [1.386, 5.516, 12.132], [4.683, 4.481, 6.969], [0.186, 5.02, 15.094], [4.254, 9.907, 14.349], [7.671, 7.49, 15.532], [9.053, 2.424, 9.873], [3.076, 2.492, 6.206], [5.157, 4.661, 14.005], [0.781, 4.919, 9.648], [6.43, 4.784, 8.851], [9.514, 6.52, 10.72], [9.149, 4.119, 7.864], [6.555, 8.625, 15.638], [2.651, 0.53, 7.742], [8.626, 2.312, 12.8], [9.586, 7.378, 6.85], [9.504, 0.503, 5.425], [8.792, 3.213, 5.425], [6.974, 1.133, 5.235], [4.492, 1.844, 11.072], [6.045, 9.573, 6.58], [5.302, 0.752, 11.99], [5.433, 1.809, 7.122], [8.686, 4.574, 6.37], [0.006, 3.397, 11.734], [7.329, 2.277, 13.874], [1.181, 4.29, 11.099], [1.196, 0.878, 8.376], [7.918, 4.34, 11.496], [10.424, 8.464, 5.953], [8.369, 4.802, 18.426], [1.226, 1.253, 15.042], [1.195, 2.285, 18.91], [8.403, 5.996, 16.632], [9.918, 0.953, 20.851], [2.91, 3.692, 18.559], [4.74, 4.758, 18.687], [-0.117, 4.84, 16.752], [4.491, 1.125, 17.301], [10.018, 3.642, 18.533], [9.693, 8.767, 18.543], [6.465, 8.867, 18.534], [6.418, 4.732, 22.239], [1.146, 4.944, 18.926], [4.669, 8.684, 22.604], [2.925, 2.439, 16.861], [4.67, 7.316, 21.133], [6.504, 5.218, 16.943], [2.914, 3.481, 20.653], [6.418, 6.199, 20.845], [9.921, 3.481, 20.656], [9.918, 4.73, 22.242], [2.916, 0.952, 20.848], [8.218, 1.062, 17.247], [4.665, 3.434, 22.604], [1.171, 8.68, 22.605], [2.952, 7.494, 17.086], [9.917, 6.2, 20.849], [6.374, 2.129, 17.231], [1.17, 3.433, 22.616], [1.167, 0.623, 22.666], [8.168, 0.627, 22.665], [4.541, 0.628, 15.38], [8.164, 5.878, 22.663], [6.425, 3.479, 20.656], [4.669, 0.625, 22.658], [4.502, 2.302, 19.019], [4.668, 2.066, 21.132], [6.425, 8.729, 20.65], [1.114, 1.119, 16.968], [1.167, 7.315, 21.13], [1.167, 5.877, 22.663], [8.169, 7.317, 21.131], [1.274, 6.358, 17.413], [8.077, 10.128, 18.789], [1.19, 7.909, 18.948], [8.249, 2.328, 18.978], [4.746, 7.508, 19.036], [9.918, 9.977, 22.236], [3.153, 8.806, 18.561], [4.871, 10.093, 18.57], [4.015, 3.573, 13.863], [2.92, 6.201, 20.849], [6.42, 9.98, 22.235], [9.92, 8.729, 20.649], [2.606, -0.047, 17.635], [6.535, 3.751, 18.484], [9.903, 7.304, 17.191], [1.167, 2.068, 21.14], [8.17, 2.07, 21.138], [2.917, 9.976, 22.235], [8.173, 3.435, 22.614], [9.871, 2.311, 16.963], [0.778, 3.7, 14.468], [2.917, 4.729, 22.24], [6.422, 0.951, 20.845], [6.664, 3.742, 14.258], [4.67, 5.877, 22.666], [8.171, 8.683, 22.606], [4.624, 6.116, 17.134], [2.917, 8.728, 20.648], [2.848, 5.03, 17.054], [10.075, 2.11, 14.37], [8.031, 7.548, 18.918], [3.116, 8.969, 14.829], [0.237, 7.997, 12.414], [10.124, -0.232, 17.29], [2.536, 1.141, 11.241], [4.02, 0.083, 12.812], [6.382, 7.518, 12.877], [2.564, 2.84, 14.853], [2.907, 7.115, 14.487], [4.37, 6.524, 11.56], [8.167, 1.633, 15.112], [7.805, 5.311, 13.228], [6.439, 5.392, 10.6], [5.74, 9.033, 14.282]]}, "run_times": ["melt and quench of 2 cells with the learned potential PET-MAD, 64 runs (159 atoms): 2,486 to 4,878 s each on 4 vCPUs (AMD EPYC, Intel Xeon).", "r²SCAN relaxation, 127 runs (159 atoms): 87 to 1,360 s each on 16 vCPUs (AMD EPYC, Intel Xeon).", "HSE06 single point, 4 runs (159 atoms): 569 to 758 s each on 16 vCPUs (Intel Xeon)."]}